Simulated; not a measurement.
{"formula": "Sr2Ga3Al4Sn", "space_group": "P-4m2", "property": "orbital make-up of the electronic states", "method": {"name": "r²SCAN, with Löwdin's projections of the states", "program": "our DFT code", "known_error": "In our tests on 61 crystals, our DFT code and VASP agreed within 0.05 eV on a centre and 1 point on a share nine times in ten, but another choice of orbitals often changes a share by 10 to 60% of itself, and typically moves a centre by 0.1 eV, or by 0.3 for an early metal's d and 0.7 for a metal's p."}, "notes": ["Our DFT code projects the states on free atoms' orbitals, made orthogonal by Löwdin's method, and our own script averages over energy, so counts and shares are approximate.", "A shell's centre is the mean energy of the middle 80% of its filled states, over all its element's atoms, and its marks are the means around their 10% and 90% points. Its count includes its share of the bonds, so a formally empty shell has one too.", "Energies are from the Fermi level, and states are counted down to −17 eV. A shell may have gaps between its marks, so its centre is a mean and needn't be a level. Weight in a distant band can pull a mark far out, and the centre too.", "Densities of states are of both spins, and are converged to about 5%, except beside narrow peaks and in dips. Those at the Fermi level are averaged over about 0.1 eV, so beside a steep edge they take in its tail.", "The rest of the states lies in shells that aren't named, such as most elements' outer s, or in no orbital, as between the atoms. Most metals' empty p shells aren't projected on, so their neighbours' counts and shares take in part of that weight.", "The empty d shell of Sr is projected on for the shares, and not for the counts.", "The d shell of Sr is wide enough to take in part of the neighbours' states, so its weight at the Fermi level can be too high.", "These states are calculated without spin–orbit coupling, which would split Sn 5p."], "structure": {"cell": {"a": 4.562, "c": 10.812}, "sites": [["Sr", "2g", 0, 0.5, 0.2554], ["Ga", "1a", 0, 0, 0], ["Ga", "2g", 0, 0.5, 0.6275], ["Al", "1c", 0.5, 0.5, 0.5], ["Al", "1d", 0, 0, 0.5], ["Al", "2g", 0, 0.5, 0.8615], ["Sn", "1b", 0.5, 0.5, 0]], "relaxed_in": "r²SCAN", "starting_structure": "a calculated one from the Alexandria database"}, "values": {"filled_shells": {"Ga 4s": {"electrons_per_atom": 1.1, "centre_eV": -6.78, "lower_mark_eV": -9.5, "upper_mark_eV": -2.4}, "Ga 4p": {"electrons_per_atom": 2.6, "centre_eV": -3.14, "lower_mark_eV": -6.9, "upper_mark_eV": -0.9}, "Al 3p": {"electrons_per_atom": 2.2, "centre_eV": -3.73, "lower_mark_eV": -8.4, "upper_mark_eV": -1.0}, "Sn 5s": {"electrons_per_atom": 1.3, "centre_eV": -7.91, "lower_mark_eV": -10.5, "upper_mark_eV": -2.3}, "Sn 5p": {"electrons_per_atom": 2.8, "centre_eV": -3.74, "lower_mark_eV": -7.5, "upper_mark_eV": -1.2}}, "states_at_the_fermi_level_per_eV_per_atom": 0.22, "mean_states_per_eV_per_atom_in_ranges_from_the_fermi_level": {"−1.5 to 0 eV": 0.29, "−0.3 to 0 eV": 0.25, "0 to 0.3 eV": 0.22, "0 to 1.5 eV": 0.43}, "shares_at_the_fermi_level_percent": {"Al 3p": 27, "Ga 4p": 27, "Sr 4d": 14, "Sn 5p": 8, "Ga 4s": 6, "Sn 5s": 4, "the rest": 14}, "states_at_the_fermi_level_per_eV_per_atom_of_its_element": {"Sr 4d": 0.15, "Ga 4s": 0.042, "Ga 4p": 0.19, "Al 3p": 0.15, "Sn 5s": 0.086, "Sn 5p": 0.17}}, "ground_state": {"method": "r²SCAN", "program": "our DFT code", "energy_above_hull_meV_per_atom": 63, "magnetic_order": "none"}, "notes_on_the_results": {"notes": ["Within 1.5 eV of the Fermi level the density of states, per eV and atom and averaged over about 0.1 eV, is highest (0.61) at +0.90 eV. Within 1.5 eV of the Fermi level it is lowest (0.18) at −0.55 eV."]}, "run_times": {"this_property": ["Our DFT code, r²SCAN single point with density of states, 2 runs (10 atoms, 256 k-points, 1,350-point k-mesh for the density of states): 25 to 27 s each on 16 vCPUs (AMD EPYC).", "Of these, the runs added for the analysis of the shells (methods run: r²SCAN) used 7.2 vCPU-minutes.", "Of these, the runs added for the analysis of the Fermi level (methods run: r²SCAN) used 6.7 vCPU-minutes.", "A calculation may also rest on runs that weren't added for it."]}}